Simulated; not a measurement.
{"formula": "Y2CoAl3", "space_group": "P6_3/mmc", "property": "plasma frequency and Fermi velocity", "method": {"name": "r²SCAN", "program": "The DFT code and BoltzTraP2 26.3.1", "known_error": "In our tests on 28 metals, its plasma frequencies missed the measured ones by 13% in the median and were mostly too high, most of all in the magnets Fe and FeSn, at 1.7 and 2.6 times the measured."}, "notes": ["BoltzTraP2 interpolated the bands from 564 irreducible k-points. The sums over the Fermi surface are at 300 K, without spin–orbit coupling, averaged over magnetic domains. The plasma frequency is Drude's, unscreened. All electrons are taken to have one mean free path λ, which isn't calculated. Correlations that make electrons heavier are left out.", "These are the figures of the magnetic order that is given, and can change much with that order.", "The remaining notes are on the crystal's structure and ground state.", "r²SCAN puts the magnetic metals Cr, Fe and Co too low in energy beside many of their compounds, so one that has been made can seem unstable, most of all where that element is among its competing phases.", "r²SCAN can give a metal moments that are too large, or that the real one lacks, and can choose the wrong order."], "caution": "The crystal's structure or ground state is in some doubt; see the notes after the results.", "values": {"plasma_frequency_eV": 2.32, "rms_fermi_velocity_1e5_m_per_s": 2.73, "resistivity_times_mean_free_path_1e-16_ohm_m2": 27.4, "lowest_plasma_frequency_eV": 1.83, "highest_plasma_frequency_eV": 2.53, "resistivity_times_mean_free_path_along_best_axis_1e-16_ohm_m2": 23.7, "resistivity_times_mean_free_path_along_worst_axis_1e-16_ohm_m2": 39.9}, "structure": {"cell": {"a": 5.485, "c": 8.694}, "sites": [["Y", "4f", "1/3", "2/3", 0.059], ["Co", "2a", 0, 0, 0], ["Al", "6h", 0.8367, 0.6734, 0.25]], "relaxed_in": "r²SCAN", "starting_structure": "a calculated one from the Alexandria database"}, "ground_state": {"method": "r²SCAN", "program": "dft", "energy_above_hull_meV_per_atom": 12, "magnetic_order": "antiferromagnetic"}, "notes_on_the_results": {"notes": ["The plasma frequency is 2.53 eV in the ab plane and 1.83 along c, with a root mean square of 2.32. On their own k-mesh, these sums have 0.52 states per eV and atom at the Fermi level.", "The resistivity times λ is 23.7 × 10⁻¹⁶ Ω m² in the ab plane and 39.9 along c, with a harmonic mean of 27.4.", "The remaining notes are on the crystal's structure and ground state.", "A non-collinear magnetic order, of which none was calculated, is likely to be lower.", "In its magnetic order, a distortion strains the crystal by up to 0.3%, which is averaged out in the structure that is given."]}, "run_times": {"this_property": ["r²SCAN single point with band energies, 8 runs (24 atoms, 300 k-points, spin-polarised): from 52 s (bands at 90 k-points) to 95 s (bands at 320 k-points) on 16 vCPUs (AMD EPYC), summing to 11 min.", "BoltzTraP2, band interpolation and Boltzmann transport, 4 runs (24 atoms, 24 bands): from 3 s (40 irreducible k-points) to 5 s (564 irreducible k-points) on 4 vCPUs (AMD EPYC), summing to 16 s.", "Together these used 2.8 vCPU-hours."]}}